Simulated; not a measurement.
{"subject": "4H-SiC with As on 2.08% of the Si sites (1.0×10²¹ cm⁻³)", "series": ["Dopants on 2.08% of the Si sites of 4H-SiC (1.0×10²¹ cm⁻³)", "As on Si in 4H-SiC"], "host": {"name": "4H-SiC", "space_group": "P6_3mc", "conventional_vectors_ang": {"a": [1.539, -2.665, 0.0], "b": [-3.078, 0.0, 0.0], "c": [0.0, 0.0, -10.077]}, "about": "Its lattice was relaxed beforehand in our DFT code, with r²SCAN.", "conduction_edge_at": "M", "valence_edge_at": "Γ"}, "cell": {"about": "One neutral dopant in a periodic cell with the undoped lattice, so the dopants form an ordered array, all of them substitutional, with no pairs, clusters or compensating defects. It doesn't show whether so much can be dissolved, or how much of it would be active in a real sample. In particular, one neutral dopant can't form a negative DX centre by taking another's electron.", "formula": "Si47C48As", "nearest_dopants_apart_ang": 10.1, "vectors_ang": [[0.0, 0.0, -10.077], [-9.233, -5.331, 0.0], [-9.233, 5.331, 0.0]]}, "structure": {"method": "r²SCAN in VASP 6.6.1 (our patched build), on a k-mesh of 3×3×3, through Γ, with our own optimiser. PBEsol first relaxed 12 starts with no symmetry in a cell of 72 atoms: the dopant on each of the 2 distinct sites, and on the best one or two, with its neighbours moved out or in, with a bond broken in either of two ways, and shaken. r²SCAN then relaxed the lowest few there, each with the symmetry that it nearly had, and the best once more with no symmetry and a bond stretched. The lowest, and up to three others that might be lower at this concentration, were then relaxed in this cell. A form with less symmetry is taken only if it's lower by about 0.03 eV. In r²SCAN, a dopant whose valence differs from the replaced atom's began with a moment, and unless one is given lost it, or was lower without it. A hybrid's own relaxation, which wasn't run, might trap a carrier that this leaves free.", "site": "Si 2a, beside 4 C (quasi-cubic)", "point_group": "3m", "keeps_the_site's_symmetry": true, "dopant's_move_ang": 0.01, "bonds_ang": ["C 1.929", "C 1.929", "C 1.929", "C 1.931"], "the_replaced_atom's_bonds_ang": ["C 1.883", "C 1.883", "C 1.883", "C 1.889"], "atoms_near_the_dopant_ang": ["As 0.000 0.000 0.000", "C 0.000 -1.818 -0.643", "C 1.575 0.909 -0.643", "C -1.575 0.909 -0.643", "C 0.000 0.000 1.931", "Si -3.104 -0.011 0.003", "Si 1.561 -2.683 0.003", "Si -1.561 -2.683 0.003", "Si 1.543 2.694 0.003", "Si -1.543 2.694 0.003", "Si 3.104 -0.011 0.003", "Si -1.561 -0.901 2.529", "Si 0.000 1.802 2.529", "Si 1.561 -0.901 2.529", "Si 0.000 -1.788 -2.552", "Si 1.549 0.894 -2.552", "Si -1.549 0.894 -2.552", "C 0.000 0.000 -3.148", "C -3.078 0.000 1.884", "C 1.539 -2.666 1.884", "C -1.539 -2.666 1.884", "C 1.539 2.666 1.884", "C -1.539 2.666 1.884", "C 3.078 0.000 1.884", "C -3.079 -1.778 -0.632", "C 0.000 3.555 -0.632", "C 3.079 -1.778 -0.632"], "other_forms": [{"energy_over_it_eV": 0.03, "site": "Si 2b, beside 4 C (hexagonal)", "point_group": "3m", "keeps_the_site's_symmetry": true, "dopant's_move_ang": 0.01, "bonds_ang": ["C 1.930", "C 1.930", "C 1.930", "C 1.940"]}], "notes": ["Another site or form lies close, and the other methods might prefer it."]}, "lattice_strain": {"method": "r²SCAN in VASP 6.6.1 (our patched build): the doped cell's stress, less the undoped cell's and corrected for the plane waves' cutoff and the forces left on its atoms, over the host's stiffness. This is the strain that would free the cell, to first order, averaged over the dopant's orientations. It includes the free carriers' own effect. The bands below are at the undoped lattice, and the gap's further change is the undoped host's under this strain, in r²SCAN.", "known_error": "Against measured lattices, for 17 dopants in Si, Ge, diamond, GaAs, GaSb and two oxides, the median error in the strain over the dopants' density was 0.25 Å³, or 9%, with every sign right, which passed our check. In those oxides, Nb's in SrTiO₃ was 1% too large, and Sn's in In₂O₃ 37% too small. It has no layered host.", "mean_linear_strain_percent": 0.097, "by_axis_percent": {"across c": 0.092, "along c": 0.106}, "linear_strain_over_the_dopants'_density_ang3": 0.96, "gap's_further_change_eV": -0.002}, "bands": {"method": "Each method is a self-consistent run in VASP 6.6.1 (our patched build) on the structure above, with a Gaussian smearing of 0.08 eV and no spin–orbit coupling. Our own script unfolds its orbitals by projecting them on the host's Bloch states. A doped cell's band edge is where most of the weight of the host's edge state has gone, so the dopant's own states may lie in the gap beyond it. Where the dopant splits degenerate states, an edge or valley is the mean of those that fold onto one k-point of the cell. Changes are from the same cell with no dopant, and an edge's own shift is against the mean potential at the cores of the host's atoms beyond the dopant's neighbours. A share on an atom is that of the weight within all the atoms' spheres. Carriers count as free where over half of their orbital (or 35%, if that gives a whole number of them) lies on the host's few states nearest the edge, or nearly all on its nearest dozen, and the edge itself holds some. Two filled orbitals that share one such state evenly count as one. The plane waves reach 430 eV, with the PAW files As_GW, C_GW and Si_GW. The undoped host's Fermi surface for that many carriers comes from fine k-meshes of its primitive cell, in the same method, at 0 K, and gives the rigid bands' values. The unfolded band's shift and slope at 2 pairs of k-points then give the values with the dopant, and those with the same carriers in a uniform background in its place. Those points lie away from the array's Bragg planes, on HSE06's surface for the nearest of 0.5, 1, 2 or 3 carriers in the cell. An ordered array also slows an orbital just by mixing in the host's states that it folds nearby, as a random alloy wouldn't. So the slope is divided by that which the same mixture of up to 14 of the nearest would have in the rigid bands. The Fermi level and the edges keep the array's repulsion between those states, except among nearly level ones, whose mean is taken. The optical mass is ne²/ε₀ωp², with ωp unscreened, so a measured plasma edge lies lower by about √ε∞. It has no enhancement by phonons. None of these functionals has the carriers' dynamical screening, which narrows a real doped crystal's gap, and only the hybrid has part of their exchange. The array folds host states near the conduction edge onto each other, and the dopant's self-consistent potential mixes them. The scattering potential is the root-mean-square matrix element between those that first become nearly level, about 0.00 eV from the edge and 1.18 Å⁻¹ apart, times the cell's volume. Where a second band is nearly level at the same wavevector, the mean includes the element with it too, which may be zero by symmetry. In the Born approximation the rate of scattering between them goes as its square. It isn't a mobility, and says nothing of scattering between other states. It's left out where the dopant mixes them strongly with further levels.", "known_error": "The masses missed our check against measured plasma energies: for 10 pairs of host and dopant, HSE06's median error was 32%, and the meta-GGAs' 19 to 34%. In HSE06, Mo in In₂O₃ got no mass, and counts as a miss. P in Ge was within 1%, Sn in In₂O₃ about 10% too light, C in GaAs 45% too heavy, and Nb in SrTiO₃ 65% too light. Two labs' masses for Al in ZnO themselves differ by a factor of 1.8. The rise of the absorption edge, or of the Fermi level over the valence edge, missed our check: for 10 donors in oxides and GaN, HSE06's was always above the measured one, by a median of 0.24 eV, or 82%, and the meta-GGAs' by 0.23 to 0.29 eV. It had the right order in 39 of the 41 pairs of one lab's samples that differ by over 0.05 eV. The gap's narrowing by carriers missed our check: for Si in β-Ga₂O₃ and Zn in GaAs, HSE06 gave only about 12% of that inferred from measurements, and the meta-GGAs about 5%. In our tests on F in ZnO and Al in Si, a cutoff of 620 eV with finer grids moved the meta-GGAs' change of gap, Fermi level and mass by at most 1%. For Al in 54 atoms of Si, a finer k-mesh moved HSE06's by 3%, 1% and under 1%. The array's shape matters. For 147 dopants in two shapes of cell, scaled to one concentration, r²SCAN's change of gap differed by a median of 0.012 eV (28% of it), and for one in ten by over 0.04 eV, or more than its own size. Between two shapes of cell, for 120 donors and acceptors in r²SCAN, the dopant's effect on the Fermi level differed by a median of 0.006 eV (2% of its depth), and for one in ten by over 0.04 eV (9%). Its effect on the mass differed by under 4% of the mass for nine in ten.", "HSE06, a screened hybrid": {"k_mesh": "2×2×2, shifted off Γ", "spin": "It was run without spin.", "outcome": "Each dopant gives 1 free electron to the host's conduction band, or 1.0×10²¹ cm⁻³.", "undoped_gap_eV": 3.136, "gap_change_eV": -0.04, "conduction_edge": {"shift_eV": -0.072, "weight_kept_percent": 99, "on_the_dopant_percent": 3.7, "split_between": [{"shift_eV": -0.147, "weight_percent": 18}, {"shift_eV": -0.062, "weight_percent": 78}]}, "valence_edge": {"shift_eV": -0.033, "weight_kept_percent": 99, "on_the_dopant_percent": 0.4}, "free_electrons": {"with_the_dopant": {"fermi_level_above_the_conduction_edge_eV": 0.316, "fermi_level_above_the_valence_edge_eV": 3.412, "optical_mass_in_electron_masses": 0.428, "unscreened_plasma_energy_eV": 1.8}, "undoped_in_a_uniform_background": {"gap_change_eV": -0.034, "fermi_level_above_the_conduction_edge_eV": 0.334, "optical_mass_in_electron_masses": 0.415, "unscreened_plasma_energy_eV": 1.83}, "undoped_with_rigid_bands": {"fermi_level_above_the_conduction_edge_eV": 0.329, "optical_mass_in_electron_masses": 0.42, "optical_mass_by_axis": {"across c": 0.363, "along c": 0.612}, "unscreened_plasma_energy_eV": 1.82, "states_at_the_fermi_level_per_eV_cm3": 6.5e+21}}, "band_at_the_fermi_surface": {"slope_over_the_undoped_band's": 0.98, "at_each_pair_of_k_points": [1.0, 0.97], "with_only_the_seven_nearest_put_down_to_the_array": 0.98, "with_the_array's_own_slowing": 0.98, "weight_kept_percent": 96, "on_the_dopant_percent": 6.2, "mostly_in_its_shell": "s", "on_the_replaced_atom_when_undoped_percent": 1.3}, "scattering_potential_for_electrons_eV_ang3": 20.0}, "r²SCAN, a meta-GGA": {"k_mesh": "5×5×5, through Γ", "spin": "It was run without spin.", "outcome": "Each dopant gives 1 free electron to the host's conduction band, or 1.0×10²¹ cm⁻³.", "undoped_gap_eV": 2.605, "gap_change_eV": -0.023, "conduction_edge": {"shift_eV": -0.057, "weight_kept_percent": 99, "on_the_dopant_percent": 4.0, "split_between": [{"shift_eV": -0.115, "weight_percent": 23}, {"shift_eV": -0.045, "weight_percent": 74}]}, "valence_edge": {"shift_eV": -0.033, "weight_kept_percent": 99, "on_the_dopant_percent": 0.3}, "free_electrons": {"with_the_dopant": {"fermi_level_above_the_conduction_edge_eV": 0.315, "fermi_level_above_the_valence_edge_eV": 2.896, "optical_mass_in_electron_masses": 0.451, "unscreened_plasma_energy_eV": 1.76}, "undoped_in_a_uniform_background": {"gap_change_eV": -0.009, "fermi_level_above_the_conduction_edge_eV": 0.332, "optical_mass_in_electron_masses": 0.428, "unscreened_plasma_energy_eV": 1.8}, "undoped_with_rigid_bands": {"fermi_level_above_the_conduction_edge_eV": 0.331, "optical_mass_in_electron_masses": 0.428, "optical_mass_by_axis": {"across c": 0.373, "along c": 0.609}, "unscreened_plasma_energy_eV": 1.8, "states_at_the_fermi_level_per_eV_cm3": 6.6e+21}, "rigid_bands'_change_with_spin_orbit_coupling": {"fermi_level's_depth_eV": 0.0, "optical_mass_percent": 0}}, "band_at_the_fermi_surface": {"slope_over_the_undoped_band's": 0.95, "at_each_pair_of_k_points": [0.94, 0.96], "with_only_the_seven_nearest_put_down_to_the_array": 0.94, "with_the_array's_own_slowing": 0.96, "weight_kept_percent": 96, "on_the_dopant_percent": 6.7, "mostly_in_its_shell": "s", "on_the_replaced_atom_when_undoped_percent": 1.2}, "scattering_potential_for_electrons_eV_ang3": 19.0}, "TASK, a meta-GGA made for band gaps": {"k_mesh": "5×5×5, through Γ", "spin": "It was run without spin.", "outcome": "Each dopant gives 1 free electron to the host's conduction band, or 1.0×10²¹ cm⁻³.", "undoped_gap_eV": 2.954, "gap_change_eV": -0.041, "conduction_edge": {"shift_eV": -0.074, "weight_kept_percent": 99, "on_the_dopant_percent": 4.0, "split_between": [{"shift_eV": -0.131, "weight_percent": 27}, {"shift_eV": -0.064, "weight_percent": 65}]}, "valence_edge": {"shift_eV": -0.034, "weight_kept_percent": 99, "on_the_dopant_percent": 0.3}, "free_electrons": {"with_the_dopant": {"fermi_level_above_the_conduction_edge_eV": 0.355, "fermi_level_above_the_valence_edge_eV": 3.269, "optical_mass_in_electron_masses": 0.449, "unscreened_plasma_energy_eV": 1.76}, "undoped_in_a_uniform_background": {"gap_change_eV": -0.026, "fermi_level_above_the_conduction_edge_eV": 0.382, "optical_mass_in_electron_masses": 0.416, "unscreened_plasma_energy_eV": 1.83}, "undoped_with_rigid_bands": {"fermi_level_above_the_conduction_edge_eV": 0.38, "optical_mass_in_electron_masses": 0.415, "optical_mass_by_axis": {"across c": 0.37, "along c": 0.55}, "unscreened_plasma_energy_eV": 1.83, "states_at_the_fermi_level_per_eV_cm3": 6.1e+21}}, "band_at_the_fermi_surface": {"slope_over_the_undoped_band's": 0.92, "at_each_pair_of_k_points": [0.93, 0.92], "with_only_the_seven_nearest_put_down_to_the_array": 0.9, "with_the_array's_own_slowing": 0.94, "weight_kept_percent": 94, "on_the_dopant_percent": 7.0, "mostly_in_its_shell": "s", "on_the_replaced_atom_when_undoped_percent": 1.2}, "scattering_potential_for_electrons_eV_ang3": 22.0}, "LAK, a meta-GGA made for gaps and bonding": {"k_mesh": "5×5×5, through Γ", "spin": "It was run without spin.", "outcome": "Each dopant gives 1 free electron to the host's conduction band, or 1.0×10²¹ cm⁻³.", "undoped_gap_eV": 3.008, "gap_change_eV": -0.039, "conduction_edge": {"shift_eV": -0.072, "weight_kept_percent": 99, "on_the_dopant_percent": 4.2, "split_between": [{"shift_eV": -0.13, "weight_percent": 24}, {"shift_eV": -0.061, "weight_percent": 72}]}, "valence_edge": {"shift_eV": -0.033, "weight_kept_percent": 99, "on_the_dopant_percent": 0.3}, "free_electrons": {"with_the_dopant": {"fermi_level_above_the_conduction_edge_eV": 0.308, "fermi_level_above_the_valence_edge_eV": 3.277, "optical_mass_in_electron_masses": 0.465, "unscreened_plasma_energy_eV": 1.73}, "undoped_in_a_uniform_background": {"gap_change_eV": -0.025, "fermi_level_above_the_conduction_edge_eV": 0.326, "optical_mass_in_electron_masses": 0.44, "unscreened_plasma_energy_eV": 1.78}, "undoped_with_rigid_bands": {"fermi_level_above_the_conduction_edge_eV": 0.324, "optical_mass_in_electron_masses": 0.442, "optical_mass_by_axis": {"across c": 0.386, "along c": 0.622}, "unscreened_plasma_energy_eV": 1.77, "states_at_the_fermi_level_per_eV_cm3": 6.7e+21}}, "band_at_the_fermi_surface": {"slope_over_the_undoped_band's": 0.95, "at_each_pair_of_k_points": [0.94, 0.96], "with_only_the_seven_nearest_put_down_to_the_array": 0.95, "with_the_array's_own_slowing": 0.97, "weight_kept_percent": 95, "on_the_dopant_percent": 6.9, "mostly_in_its_shell": "s", "on_the_replaced_atom_when_undoped_percent": 1.3}, "scattering_potential_for_electrons_eV_ang3": 20.0}, "agreement": "The methods agree on the number of free carriers. At the undoped lattice the gap narrows in HSE06, r²SCAN, TASK and LAK. Against the rigid bands', the optical mass changes by no more than 8% in HSE06, r²SCAN and LAK, and rises in TASK. That difference may be due to the correction for the array, rather than to the functionals."}, "run_times": ["PBEsol relaxation of a doped cell in VASP, 12 runs (72 atoms): 105 to 437 s each on 8 vCPUs (AMD EPYC, Intel Xeon).", "r²SCAN relaxation of a doped cell in VASP, 3 runs (72 atoms): 418 to 2,039 s each on 32 vCPUs (AMD EPYC).", "r²SCAN relaxation of a doped cell in VASP, 2 runs (96 atoms): 907 to 968 s each on 16 vCPUs (AMD EPYC).", "r²SCAN bands of the doped cell in VASP (96 atoms): 670 s on 32 vCPUs (AMD EPYC).", "r²SCAN stress of the doped cell in VASP (96 atoms): 850 s on 32 vCPUs (AMD EPYC).", "r²SCAN stress of the undoped cell in VASP (96 atoms): 1,044 s on 32 vCPUs (AMD EPYC).", "r²SCAN bands of the undoped cell in VASP (96 atoms): 635 s on 32 vCPUs (AMD EPYC).", "r²SCAN bands of the undoped cell with carriers in a uniform background in VASP (96 atoms): 962 s on 32 vCPUs (AMD EPYC).", "TASK bands of the doped cell in VASP (96 atoms): 663 s on 32 vCPUs (AMD EPYC).", "TASK bands of the undoped cell in VASP (96 atoms): 754 s on 32 vCPUs (AMD EPYC).", "TASK bands of the undoped cell with carriers in a uniform background in VASP (96 atoms): 435 s on 32 vCPUs (AMD EPYC).", "LAK bands of the doped cell in VASP (96 atoms): 973 s on 32 vCPUs (AMD EPYC).", "LAK bands of the undoped cell in VASP (96 atoms): 668 s on 32 vCPUs (AMD EPYC).", "LAK bands of the undoped cell with carriers in a uniform background in VASP (96 atoms): 512 s on 32 vCPUs (AMD EPYC).", "HSE06 bands of the doped cell in VASP (96 atoms): 3,615 s on 32 vCPUs (AMD EPYC).", "HSE06 bands of the undoped cell in VASP (96 atoms): 3,834 s on 32 vCPUs (AMD EPYC).", "HSE06 bands of the undoped cell with carriers in a uniform background in VASP (96 atoms): 2,711 s on 32 vCPUs (Intel Xeon)."]}